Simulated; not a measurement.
{"formula": "CaInSb", "space_group": "Cmcm", "property": "plasma frequency and Fermi velocity", "method": {"name": "r²SCAN+rVV10", "program": "The DFT code and BoltzTraP2 26.3.1", "known_error": "In our tests on 28 metals, its plasma frequencies missed the measured ones by 13% in the median and were mostly too high, most of all in the magnets Fe and FeSn, at 1.7 and 2.6 times the measured."}, "notes": ["BoltzTraP2 interpolated the bands from 602 irreducible k-points. The sums over the Fermi surface are at 300 K, without spin–orbit coupling. The plasma frequency is Drude's, unscreened. All electrons are taken to have one mean free path λ, which isn't calculated. Correlations that make electrons heavier are left out."], "caution": "Some of these results are doubtful; see the notes after them.", "values": {"plasma_frequency_eV": 1.08, "rms_fermi_velocity_1e5_m_per_s": 4.98, "resistivity_times_mean_free_path_1e-16_ohm_m2": 229, "lowest_plasma_frequency_eV": 0.68, "highest_plasma_frequency_eV": 1.55, "resistivity_times_mean_free_path_along_best_axis_1e-16_ohm_m2": 122, "resistivity_times_mean_free_path_along_worst_axis_1e-16_ohm_m2": 470}, "structure": {"cell": {"a": 4.26, "b": 17.456, "c": 4.955}, "sites": [["Ca", "4c", 0, 0.1674, 0.25], ["In", "4c", 0, 0.9627, 0.25], ["Sb", "4c", 0, 0.349, 0.25]], "relaxed_in": "r²SCAN+rVV10", "starting_structure": "a calculated one from the Alexandria database"}, "ground_state": {"method": "r²SCAN+rVV10", "program": "dft", "energy_above_hull_meV_per_atom": 0, "magnetic_order": "none"}, "notes_on_the_results": {"notes": ["The plasma frequency is 1.55 eV along c, 0.82 along b and 0.68 along a, with a root mean square of 1.08. On their own k-mesh, these sums have 0.056 states per eV and atom at the Fermi level.", "The resistivity times λ is 122 × 10⁻¹⁶ Ω m² along c, 361 along b and 470 along a, with a harmonic mean of 229.", "In this method it has few carriers, whose number rests on a slight overlap of the bands, so these figures are only rough."]}, "run_times": {"this_property": ["r²SCAN+rVV10 single point with band energies (6 atoms, 216 k-points, bands at 96 k-points): 18 s on 4 vCPUs (AMD EPYC).", "r²SCAN+rVV10 single point with band energies, 4 runs (6 atoms, 216 k-points): from 11 s (bands at 320 k-points) to 17 s (bands at 602 k-points) on 16 vCPUs (AMD EPYC), summing to 55 s.", "BoltzTraP2, band interpolation and Boltzmann transport, 3 runs (6 atoms, 3 bands): from 2 s (96 irreducible k-points) to 3 s (602 irreducible k-points) on 4 vCPUs (Intel Xeon), summing to 8 s.", "Together these used 16 vCPU-minutes."]}}